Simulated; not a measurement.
{"formula": "OsSi", "space_group": "P2_13", "property": "an insulator's quasiparticle gap, with spin–orbit coupling", "method": {"name": "G₀W₀ with spin–orbit coupling, starting from the crystal as relaxed in r²SCAN", "program": "dft", "run_in": "G₀W₀ with spin–orbit coupling", "as_run": ["G₀W₀ from r²SCAN, by the DFT code, on the structure that r²SCAN relaxed in the DFT code, with the screening's full dependence on frequency and without phonons. Each band edge is then moved as spin–orbit coupling moves it in r²SCAN."], "by_quantity": ["band gap, least direct gap: G₀W₀ from r²SCAN, plus r²SCAN's shift by spin–orbit coupling"], "in_general": "One step of many-body perturbation theory corrects the band edges, usually r²SCAN's. With elements beyond Ni, each then moves as spin–orbit coupling moves it in r²SCAN. Excitons and phonons are left out. On 23 heavy-atom crystals it missed measured gaps by 0.2 eV on average and 0.9 at worst, mostly too wide. Beyond those, CsF's was 0.8 too narrow. Copper's filled d levels make gaps about 1 eV too narrow, probably partly because our basis is incomplete. The DFT code calculates the quasiparticle levels, and r²SCAN's with and without the coupling. Our own scripts extrapolate the first in plane waves and k-points, interpolate them onto the crystal's denser bands, and add the coupling's effect.", "caveats": ["No parameter was fitted to measurement, but r²SCAN is G₀W₀'s usual start here because it came nearest to measured gaps in tests, which may have included this crystal."]}, "notes": ["G₀W₀ from r²SCAN, by the DFT code, on the structure that r²SCAN relaxed in the DFT code, with the screening's full dependence on frequency and without phonons. Each band edge is then moved as spin–orbit coupling moves it in r²SCAN."], "caution": "Some of these results are doubtful; see the notes after them.", "values": {"band_gap_by_G₀W₀_plus_r²SCAN's_shift_by_spin–orbit_coupling_in_eV": 0.47, "least_direct_gap_by_G₀W₀_plus_r²SCAN's_shift_by_spin–orbit_coupling_in_eV": 0.53, "excess_of_the_least_direct_gap_over_the_band_gap_by_G₀W₀_plus_r²SCAN's_shift_by_spin–orbit_coupling_in_eV": 0.07}, "structure": {"cell": {"a": 4.758}, "sites": [["Os", "4a", 0.1264, 0.1264, 0.1264], ["Si", "4a", 0.4145, 0.4145, 0.4145]], "relaxed_in": "r²SCAN", "starting_structure": "a measured one from the Crystallography Open Database"}, "notes_on_the_results": {"notes": ["Band gap in G₀W₀, with spin–orbit coupling: 0.47 eV, indirect, from a point near k = (0.28, 0, 0) to a point near k = (0.41, 0, 0). At their nearest, the two edges' k-points lie 0.17 Å⁻¹ apart. The least direct gap is 0.53 eV, at a point near k = (0.35, 0, 0). Here k is in the reciprocal axes of the conventional cell. Without the coupling the band gap is 0.79 eV. The steps and the error that follow are of that gap.", "In r²SCAN, G₀W₀'s two edge states lie 0.61 eV apart. With bare exact exchange in place of r²SCAN's exchange and correlation they would lie 5.5 eV apart, so screening takes back 4.7 eV. The quasiparticles' weights Z are 0.78 at the top and 0.76 at the bottom.", "Convergence: 128 k-points, with the screening and the empty bands cut off at 100 eV, give an unconverged 0.95 eV. Extrapolating the mesh, from 64 and 128 points, changes that by 0.00 eV. Extrapolating the basis, by runs with harder PAW files and cutoffs of up to 400 eV on a coarser mesh, and by a remainder that is fitted to higher cutoffs in small cells, changes it by −0.17 eV. An edge lies between the mesh's points, where the correction is interpolated. The numerical error is about ±0.07 eV, mostly from the basis."], "on_the_method": {"caveats": ["An edge lies between the mesh's points, where the correction is interpolated. The numerical error is about ±0.07 eV, mostly from the basis."], "uncertainty_of_the_calculation": {"band gap": "0.07 eV"}}}, "run_times": {"this_calculation": ["G₀W₀@r²SCAN quasiparticle energies with their ground state, 6 runs (8 atoms): from 14 s (4 k-points, 285 bands, 100 eV screening cutoff) to 5.4 min (4 k-points, 1,996 bands, 400 eV screening cutoff) on 4 vCPUs, summing to 17 min.", "r²SCAN+SOC single point with band energies (8 atoms, 128 k-points, with a search for the band edges over many further k-points): 32 s on 16 vCPUs (AMD EPYC).", "r²SCAN single point with band energies (8 atoms, 250 k-points, bands at 3 k-points): 7 s on 4 vCPUs (Intel Xeon).", "Together these used 76 vCPU-minutes."]}}